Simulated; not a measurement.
{"formula": "La3Ni4Cu2", "space_group": "C2/m", "property": "optical response and colour of a metal", "method": {"name": "r²SCAN", "program": "dft", "known_error": "In our tests on 21 metals, its reflectance near 633 nm missed the measured one by 4 percentage points in the median, but by 19 to 28 in copper, TiN and AuAl₂, and in an earlier test by 38 in VN."}, "notes": ["The spectrum is that of independent particles, without local fields or spin–orbit coupling. The free electrons' damping isn't calculated, but taken as 0.1 eV. The transitions between bands are smeared by 0.1 eV, and their lifetimes, which would smooth peaks and dips, are left out.", "A reflectance is a flat surface's at normal incidence, and the colour is that of its mirror reflection in daylight. They and ε are means over polarisations. The film is free-standing and has that mean ε, and the sunlight is AM1.5G. The sphere is far smaller than the wavelength, and a value for a range is a mean over photon energy.", "r²SCAN puts the filled d bands of Cu too high, so any transitions from them begin too low, in a true metal by some tenths of an eV. r²SCAN misplaces the f levels of La, so the transitions from or to them are unreliable.", "The lowest plasmon is taken as the first energy at which ε₁ rises through zero with an ε₂ under 2, or under 5 if that zero is sharp. The strongest peak of energy loss can lie far higher. Over 8 eV ε₁ often grazes zero, so the plasmon can be many eV wide, and another zero could have counted. Its energy hasn't been tested against measurement."], "caution": "The crystal's structure or ground state is in some doubt; see the notes after the results.", "structure": {"cell": {"a": 9.716, "b": 4.238, "c": 8.276, "beta": 100.3}, "sites": [["La", "2a", 0, 0, 0], ["La", "4i", 0.3787, 0, 0.6214], ["Ni", "4i", 0.09, 0, 0.64], ["Ni", "4i", 0.2541, 0, 0.9166], ["Cu", "4i", 0.3173, 0, 0.217]], "relaxed_in": "r²SCAN", "starting_structure": "a guess, made by putting other elements into another crystal's structure, and relaxing or resizing it with learned potentials"}, "values": {"unscreened_plasma_energy_of_free_electrons_eV": 3.1, "least_unscreened_plasma_energy_over_polarisations_eV": 2.5, "polarisation_of_plasmon_and_onset": "in the direction in which the crystal conducts best", "lowest_plasmon_eV": 10.89, "interband_onset_eV": null, "reflectance_percent": {"450 nm": 54, "550 nm": 55, "633 nm": 55, "650 nm": 56}, "permittivity_at_633_nm": {"ε1": 0.06, "ε2": 20}, "interband_ε2": {"0.5 eV": 70, "0.75 eV": 54, "1 eV": 35, "1.25 eV": 30, "1.5 eV": 26, "2 eV": 20, "3 eV": 14, "5 eV": 6.4}, "colour_CIELAB": {"L*": 79, "a*": 0, "b*": 1, "C*": 1}, "sunlight_absorbed_by_an_opaque_piece_percent": 40, "daylight_through_a_10_nm_film_percent": 23, "width_of_hyperbolic_range_eV": 0.0, "absorption_of_a_small_sphere_in_water_um2_per_um3": {"400 to 700 nm": 15, "700 to 1350 nm": 4.9}, "mean_interband_ε2_from_800_to_2500_nm": 41}, "ground_state": {"method": "r²SCAN", "program": "dft", "energy_above_hull_meV_per_atom": 8, "magnetic_order": "none"}, "notes_on_the_results": {"notes": ["The free electrons' plasma energy is 3.10 eV (3.8 along b, 2.8 nearly perpendicular to the ab plane and 2.5 at 5° from a). The plasmon is given for light polarised in the direction in which the crystal conducts best. With the transitions between bands, the lowest plasmon lies at 10.89 eV, where that polarisation's ε₁ rises through zero and ε₂, with the free electrons' part, is 1.3.", "For light polarised in the direction in which the crystal conducts best, the ε₂ of the transitions between bands is already over 1 at 0.3 eV, the lowest energy that is looked at, so no onset is given. A clear window, in which it stays under 1 just above the plasmon, is looked for only where the plasmon lies under 5 eV.", "At 633 nm, by axis, ε is −4.0 + 18i at 29° from c, −2.9 + 18i along b and 7.1 + 25i at 19° from a. Depending on the polarisation, the reflectance runs from 54 to 56%, a contrast of 3 points by the unrounded values.", "The absorption of a small sphere of it in water has no strong, clear peak between 0.5 and 5 eV, but rises to 86 μm² per μm³ by 5 eV. The sphere's plasmon needs ε₁ near −3.5 and a small ε₂.", "From 0.80 eV to 2.54 eV, ε₁ is negative for one polarisation and positive for another, and that is the widest of several such stretches. But to count as hyperbolic it has to be larger in size than ε₂ in both, and no such range is 0.05 eV wide. Within that stretch it comes nearest at 1.72 eV, where ε is −9.6 + 21i at 29° from c and 10 + 23i at 19° from a.", "The remaining notes are on the crystal's structure and ground state.", "Learned potentials relaxed some other structures of this formula and put them higher, and DFT didn't calculate them, so one may still be lower."]}, "run_times": {"this_property": ["r²SCAN single point with independent-particle optics (9 atoms, 400 k-points, 200-point k-mesh for the optics, 179 bands, k·p interpolation between the k-points): 4.2 min on 4 vCPUs (AMD EPYC)."]}}